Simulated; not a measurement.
{"formula": "Tl3Mg2CdF9", "space_group": "P-3m1", "property": "spin–orbit splittings at the band edges", "method": {"name": "r²SCAN with spin–orbit coupling", "program": "dft", "known_error": "In our tests on 11 semiconductors with no atom heavier than tellurium, r²SCAN's split-off energies were typically 5% under the measured ones (in Carrier and Wei, arXiv:cond-mat/0403409), while its gaps are usually too narrow, and its spin splittings have had only one test against measurement (Sakano et al., arXiv:1205.3005)."}, "notes": ["The bands, and so the gap, were made self-consistent with spin–orbit coupling, with no atom moved.", "The crystal has an inversion, which with time reversal keeps every level twofold, so no band's spins are split.", "The remaining notes are on the crystal's structure and ground state.", "Without spin–orbit coupling, the gap in r²SCAN of a halide of Tl or Pb is typically about 10% too narrow.", "With spin–orbit coupling a gap in r²SCAN is usually too narrow, so it needn't be nearer the real one than the gap without."], "values": {"r²SCAN_gap_without_the_coupling_eV": 4.35, "r²SCAN_gap_with_the_coupling_eV": 4.18, "valence_top_at": "H", "conduction_bottom_at": "L", "valence_spin_splitting_meV": 0, "valence_spin_splitting_coefficient_α_eV_Å": 0, "conduction_spin_splitting_meV": 0, "conduction_spin_splitting_coefficient_α_eV_Å": 0}, "structure": {"cell": {"a": 5.894, "c": 7.263}, "sites": [["Tl", "1a", 0, 0, 0], ["Tl", "2d", "1/3", "2/3", 0.3346], ["Mg", "2d", "1/3", "2/3", 0.8463], ["Cd", "1b", 0, 0, 0.5], ["F", "3e", 0.5, 0, 0], ["F", "6i", 0.1757, 0.8243, 0.6826]], "relaxed_in": "r²SCAN", "starting_structure": "a calculated one from the Alexandria database"}, "ground_state": {"method": "r²SCAN", "program": "dft", "energy_above_hull_meV_per_atom": 0, "magnetic_order": "none"}, "notes_on_the_results": {"notes": ["Without the coupling, the valence edge at H has three levels within 209 meV. With it, the second pair of levels there lies 208 meV lower than the first, and the third 210 meV lower. The closest fit to one threefold level has a split-off energy of 3.2 meV. That doesn't count as a value, since unrelated levels can fit so small an energy by chance.", "Without the coupling, the conduction edge isn't a threefold level that lies clear of the other bands, so it gets no split-off energy."]}, "run_times": {"this_property": ["r²SCAN+SOC single point with band energies (15 atoms, 4×4×4 k-mesh, with a search for the band edges over many further k-points): 8 s on 16 vCPUs (AMD EPYC)."]}}